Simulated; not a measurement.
{"formula": "LaSn2Bi2", "space_group": "Cmcm", "property": "Mössbauer parameters", "of": {"nucleus": "119Sn"}, "method": {"name": "r²SCAN+rVV10", "program": "dft", "known_error": "In our tests its isomer shifts missed 27 measured ones by 0.12 mm/s on average, and its splittings were typically a quarter off, and too large for tin(II)."}, "notes": ["The parameters are for atoms at rest. Velocities are for the γ ray of 23.87 keV. The splitting has the sign of eQVzz, for the excited level's tabulated quadrupole moment Q of −132 mb (Stone, IAEA, INDC(NDS)-0833, 2021). A site's number counts its element's sites in the structure's order.", "The isomer shift is against CaSnO₃ or SnO₂, from the density at the nucleus by a straight line that is fitted to the measured shifts of 27 sites. How well it ranks similar crystals hasn't been tested.", "Spin–orbit coupling is left out, which can move the gradients at and beside Sn and Bi. In our tests it moved some heavy elements' by next to nothing, and Bi's in Bi₂Se₃ by over half."], "structure": {"cell": {"a": 4.444, "b": 27.049, "c": 4.911}, "sites": [["La", "4c", 0, 0.1502, 0.25], ["Sn", "4c", 0, 0.5408, 0.25], ["Sn", "4c", 0, 0.9486, 0.25], ["Bi", "4c", 0, 0.3605, 0.25], ["Bi", "4c", 0, 0.7513, 0.25]], "relaxed_in": "r²SCAN+rVV10", "starting_structure": "a calculated one from the Alexandria database"}, "values": {"sites": {"Sn1": {"isomer_shift_mm_per_s": 2.82, "quadrupole_splitting_mm_per_s": -0.47, "Vzz_1e21_V_per_m2": 5.66, "asymmetry": 0.16, "Vzz_axis": "along c"}, "Sn2": {"isomer_shift_mm_per_s": 2.8, "quadrupole_splitting_mm_per_s": 0.5, "Vzz_1e21_V_per_m2": -5.85, "asymmetry": 0.38, "Vzz_axis": "along c"}}, "mean_isomer_shift_mm_per_s": 2.81}, "ground_state": {"method": "r²SCAN+rVV10", "program": "dft", "energy_above_hull_meV_per_atom": 90, "magnetic_order": "none"}, "notes_on_the_results": {"notes": ["By Löwdin's projections, Sn1's valence shell holds 1.67 s and 2.35 p electrons, of which the p orbital along the axis of Vzz holds 0.73 electrons, and the two across it 0.81 each on average; Sn2's valence shell holds 1.67 s and 2.35 p electrons, of which the p orbital along the axis of Vzz holds 0.84 electrons, and the two across it 0.75 each on average. These counts move charge from anions to cations, so they compare only between sites with like neighbours, and to about 0.03 electron. In our tests an imbalance of under 0.2 electron followed the gradient poorly. In a few test crystals an s electron was worth about +3.6 mm/s of shift, and a p electron −0.4."]}, "run_times": {"this_property": ["r²SCAN+rVV10 single point with electric field gradients, 2 runs (10 atoms): 23 s (630 k-points) and 39 s (1,440 k-points) on 16 vCPUs (AMD EPYC).", "r²SCAN+rVV10 single point (10 atoms, 400 k-points): 21 s on 16 vCPUs (AMD EPYC).", "Together these used 22 vCPU-minutes."]}}